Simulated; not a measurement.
{"formula": "MoS2", "space_group": "P6_3/mmc", "property": "Bader charges", "method": {"name": "r²SCAN+rVV10, with Bader's analysis of the density", "program": "our DFT code", "known_error": "In our tests on over 100 crystals, our DFT code's and VASP's mean charges of an element differed by 0.01 e in the median, and by about 0.3 e at most, in perchlorates, where our DFT code's match a calculation with all the electrons."}, "notes": ["A Bader charge is not an oxidation state: in a salt it's usually smaller, and in an alloy it also counts how the atoms share the space.", "Our own script averages the atoms' charges, and gives any maximum of the density on a bond between two like atoms of a non-metal or metalloid to those atoms.", "The remaining notes are on the crystal's structure and ground state.", "A crystal with this formula and space group has been made, but this one began from another, predicted structure, and needn't have the same arrangement of atoms.", "The gap in r²SCAN+rVV10 is typically 20 to 30% too narrow, by our tests."], "values": {"mean_charges_e": {"Mo": 1.31, "S": -0.66}, "mean_basin_volumes_Å3": {"Mo": 12.4, "S": 23.4}}, "structure": {"cell": {"a": 3.171, "c": 13.567}, "sites": [["Mo", "2c", "1/3", "2/3", 0.25], ["S", "4e", 0, 0, 0.1353]], "relaxed_in": "r²SCAN+rVV10", "starting_structure": "a calculated one from the Alexandria database"}, "ground_state": {"method": "r²SCAN+rVV10", "program": "our DFT code", "energy_above_hull_meV_per_atom": 24, "magnetic_order": "none"}, "notes_on_the_results": {"notes": ["The remaining notes are on the crystal's structure and ground state.", "The crystal lies 24 meV per atom above another structure of this formula, a measured one (COD 1531960) in space group P6_3/mmc too but with its atoms arranged differently."]}, "run_times": {"this_property": ["Our DFT code, r²SCAN+rVV10 single point with Bader charges (6 atoms, 432 k-points): 10 s on 4 vCPUs (AMD EPYC)."]}}